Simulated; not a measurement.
{"formula": "Y2Mo4O15", "space_group": "P2_1/c", "property": "barrier to an ion's migration", "of": {"ion": "Y", "charge": 3, "mechanism": "vacancy", "path": "the easiest"}, "method": {"name": "r²SCAN in a supercell, on paths from nudged elastic bands in the learned potential PET-MAD", "program": "The DFT code, with UPET 0.3.1 and ASE 3.30 for the paths", "known_error": ""}, "notes": ["The barrier is the least energy, above the lowest form of one isolated vacancy, at which the hops that were found join into an endless path. The energy to make the vacancy, its binding to other defects, and zero-point motion are left out.", "The supercell has 84 atoms and repeats every 11.0 Å, with the crystal's lattice held. The vacancy is made by removing Y³⁺, against a uniform background charge, so no polaron goes with it. A real vacancy may take a lower charge than that.", "The potential's own figures come from structures that the learned potential PET-MAD relaxed and DFT didn't. The potential was trained on r²SCAN, and has no notion of charge.", "The limiting hop is that of DFT's path, and needn't be the one that sets the potential's own barrier.", "The search follows a limited number of forms and hops, and can miss a lower path.", "Fixed settings of the search for hops, unless a run says otherwise: BFGS relaxes the defect's forms to 0.015 eV/Å or for 150 steps, whichever comes first. Each hop is first relaxed halfway along, in up to 5 of the roomiest ways past the atoms in between. Only hops that may bear on a barrier, and a few more, get a band, by one of those ways. Another way gets one only if its middle lies below that band's top, so a lower way can be missed. A band starts with 5 to 9 images between its ends, and has springs of 1 eV/Å² and the improved tangent. FIRE moves it to 0.3 eV/Å or for 25 steps, and then, with its top image climbing and looser limits for the others, to 0.04 eV/Å or for 80 steps. A band that passes a resting place is split there. A top image that hasn't settled is then moved on its own, by BFGS. A hop is given up if its ends relax to other places, if over 0.12 eV/Å is left on its top image, or if an atom jumps over 2.2 Å between images. In a larger cell BFGS relaxes each form and saddle to 0.01 eV/Å or for 110 steps, with a saddle kept from moving along its unstable mode, or along its band if none is found. It counts as lost there if its fastest atom's distance to one of its 4 nearest neighbours changes by over 0.3 Å. Any band still running 120 minutes into the search is stopped, and so is any relaxation at 180 minutes.", "Fixed settings of the denser bands in PET-MAD: up to 12 hops that still have no saddle, and may decide the easiest path or the barrier that was asked for, get such bands from two starts, and keep the lower. Those have 7 to 35 images between their ends, whatever number the run has set, and springs of 5 eV/Å². FIRE moves them whole for up to 250 steps, and only then do their top images climb, by BFGS. They are given up 220 minutes into the search, and in this potential the search's other two limits on time are 180 minutes longer than usual.", "Fixed settings of DFT's correction of a hop: it takes up to 10 quasi-Newton steps, which start from the potential's force constants and move no atom over 0.2 Å. They end once the next is predicted to change the energy by under 0.02 eV, or 0.06 after the last that is allowed, and that change is added. A saddle whose first forces reach 0.15 eV/Å (rms) is also tested by a step off it, if any step is left.", "The remaining notes are on the crystal's structure and ground state.", "In a wide-gap oxide of Ti, V, Nb, Ta, Mo or W, the gap in r²SCAN is typically 0 to 15% below the measured edge of absorption, by our tests."], "caution": "Some of these results are doubtful; see the notes after them.", "values": {"barrier_eV": 2.76, "path_crosses_the_crystal": "in all three directions", "hops_calculated_in_DFT": [{"between": "two Y sites", "length_Å": 5.8, "saddle_above_the_lowest_form_eV": 2.76}, {"between": "two Y sites", "length_Å": 5.55, "saddle_above_the_lowest_form_eV": 2.87}], "neighbours_of_the_moving_ion": {"at_the_limiting_saddle": "6 O at 2.21 to 2.30 Å and 2 Mo at 3.05 Å", "nearest_other_atom_there": "O at 3.35 Å", "nearest_O_there_had_they_not_moved": "1.94 to 2.36 Å", "nearest_O_when_it_is_on_its_lattice_site": "7 at 2.26 to 2.36 Å"}, "by_the_learned_potential_alone": {"barrier_without_size_correction_eV": 2.83, "energies_along_the_limiting_hop_without_size_correction_eV": [0.01, 0.24, 1.57, 2.88, 2.75, 2.77, 2.83, 2.88, 2.9, 2.84, 2.86, 1.53, 0.24, 0.0], "limiting_hop_bows_by_Å": 0.4}}, "structure": {"cell": {"a": 6.818, "b": 9.605, "c": 10.587, "beta": 105.27}, "sites": [["Y", "4e", 0.2892, 0.0231, 0.7246], ["Mo", "4e", 0.1196, 0.0962, 0.1551], ["Mo", "4e", 0.4195, 0.7435, 0.9893], ["O", "2a", 0, 0, 0], ["O", "4e", 0.0523, 0.0292, 0.2914], ["O", "4e", 0.1108, 0.2227, 0.6461], ["O", "4e", 0.2557, 0.6352, 0.3843], ["O", "4e", 0.2814, 0.6529, 0.0821], ["O", "4e", 0.3767, 0.0567, 0.1812], ["O", "4e", 0.3802, 0.168, 0.9006], ["O", "4e", 0.4791, 0.1266, 0.6039]], "relaxed_in": "r²SCAN", "starting_structure": "a measured one from the Crystallography Open Database"}, "ground_state": {"method": "r²SCAN", "program": "dft", "energy_above_hull_meV_per_atom": 0, "magnetic_order": "none"}, "notes_on_the_results": {"notes": ["The barrier in all three directions came out 0.31 eV below that of the easiest path, which can't be so. The two calculations each had a search of their own, and differ in their size corrections or in the hops that they took to DFT, so both are that unsure.", "The path also needs 1 other kind of hop, with a lower saddle, which this calculation left to the potential.", "The barrier isn't corrected for the strain between the defect and its periodic copies, which is often worth 0.1 eV. The potential's correction, from a cell of 252 atoms (14.3 Å), wasn't applied, since not every form and saddle could be followed into that cell. With the larger cell's energies, the potential's own barrier would go from 2.83 to 2.53 eV. No elastic band was run there, and its forms and saddles were only relaxed again, so one of them may have turned into another. By a sum over point charges, the charge's interaction with its copies makes the barrier too high by about 5.9 eV divided by the static permittivity, which wasn't calculated.", "In the potential, and before any correction for the cell's size, the limiting hop has a resting place on the way, 0.15 eV below the saddle.", "On the potential's vacancy and saddle, r²SCAN found forces of 0.14 eV/Å (rms). Relaxing them in r²SCAN moved atoms by up to 0.11 Å. That took 1 step for the vacancy and 1 step for the saddle.", "Of 9 candidate hops, the potential has a finished band for 6. With no correction for the cell's size, it has the limiting hop's top at 2.90 eV. The lowest hops that this calculation left to the potential are one of 5.34 Å, with its top at 1.28 eV; one of 6.19 Å, at 3.74 eV; one of 6.33 Å, at 3.74 eV. Those with no finished band include one of 6.82 Å along a, whose roughly relaxed middle lies at 3.93 eV.", "Joining hops into one network in all three directions takes 2.45 eV with a size correction, by a calculation that rests partly on structures which only the potential relaxed.", "In the supercell the potential has 2.90 eV for the saddle that limits its own easiest path, and on the same structures, with no atom moved, a second potential, PET-OMat, has 2.50 eV."]}, "run_times": {"this_property": ["The learned potential PET-MAD, relaxations and nudged elastic bands for a vacancy's hops, then single points of the smaller cell in PET-OMat (83 atoms, at least 6 paths, minima and saddles relaxed again with 251 atoms): 96 min on 16 vCPUs (AMD EPYC).", "The learned potential PET-MAD, finite-difference Hessian to precondition DFT's steps, 3 runs (83 atoms): 50 to 54 s each on 4 vCPUs (Intel Xeon), summing to 2.6 min.", "r²SCAN single point, 7 runs (83 atoms, 1 k-point, charged cell): 25 to 29 s each on 4 vCPUs, summing to 3.1 min.", "Together these used 26 vCPU-hours."]}}